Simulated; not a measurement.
{"formula": "Pd4CuGaP", "space_group": "P4/mmm", "property": "plasma frequency and Fermi velocity", "method": {"name": "r²SCAN", "program": "The DFT code and BoltzTraP2 26.3.1", "known_error": "In our tests on 28 metals, its plasma frequencies missed the measured ones by 13% in the median and were mostly too high, most of all in the magnets Fe and FeSn, at 1.7 and 2.6 times the measured."}, "notes": ["BoltzTraP2 interpolated the bands from 480 irreducible k-points. The sums over the Fermi surface are at 300 K, without spin–orbit coupling. The plasma frequency is Drude's, unscreened. All electrons are taken to have one mean free path λ, which isn't calculated. Correlations that make electrons heavier are left out."], "values": {"plasma_frequency_eV": 5.35, "rms_fermi_velocity_1e5_m_per_s": 6.9, "resistivity_times_mean_free_path_1e-16_ohm_m2": 13.5, "lowest_plasma_frequency_eV": 5.03, "highest_plasma_frequency_eV": 5.94, "resistivity_times_mean_free_path_along_best_axis_1e-16_ohm_m2": 12.0, "resistivity_times_mean_free_path_along_worst_axis_1e-16_ohm_m2": 14.4}, "structure": {"cell": {"a": 3.928, "c": 6.518}, "sites": [["Pd", "4i", 0, 0.5, 0.2791], ["Cu", "1a", 0, 0, 0], ["Ga", "1c", 0.5, 0.5, 0], ["P", "1b", 0, 0, 0.5]], "relaxed_in": "r²SCAN", "starting_structure": "a calculated one, made by putting other elements into a structure from the Materials Project or the Crystallography Open Database and relaxing it with the learned potential PET-OMat"}, "ground_state": {"method": "r²SCAN", "program": "dft", "energy_above_hull_meV_per_atom": 23, "magnetic_order": "none"}, "notes_on_the_results": {"notes": ["The plasma frequency is 5.03 eV in the ab plane and 5.94 along c, with a root mean square of 5.35. On their own k-mesh, these sums have 0.33 states per eV and atom at the Fermi level.", "The resistivity times λ is 14.4 × 10⁻¹⁶ Ω m² in the ab plane and 12.0 along c, with a harmonic mean of 13.5."]}, "run_times": {"this_property": ["r²SCAN single point with band energies, 2 runs (7 atoms, 400 k-points): 11 s (bands at 84 k-points) and 14 s (bands at 196 k-points) on 4 vCPUs (AMD EPYC).", "r²SCAN single point with band energies, 3 runs (7 atoms, 400 k-points): from 9 s (bands at 320 k-points) to 13 s (bands at 480 k-points) on 16 vCPUs (AMD EPYC), summing to 32 s.", "BoltzTraP2, band interpolation and Boltzmann transport, 3 runs (7 atoms): from 11 s (5 bands, 84 irreducible k-points) to 17 s (6 bands, 480 irreducible k-points) on 4 vCPUs (AMD EPYC), summing to 39 s.", "Together these used 13 vCPU-minutes."]}}